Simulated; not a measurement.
{"property": "XPS core-level shifts at a defect", "host": "rock-salt MgO", "formula": "MgO", "space_group": "Fm-3m", "defect": "Al on a site of Mg", "symbol": "Al_Mg(+1)", "charge": 1, "series": ["Core-level shifts of the host's atoms around a guest on a site of Mg in rock-salt MgO"], "method": "Every value is calculated by DFT, and not measured, in the plane-wave PAW program VASP 6.6.1. The cell has 160 sites, on a lattice from r²SCAN in our DFT code, with one mean-value k-point, a cutoff of 410 eV and the PAW files Al_GW, Mg_GW and O. The start is the lowest state of this charge in an earlier search of many sites, shapes and spins, in r²SCAN and HSE06. Its relaxation is in the meta-GGA r²SCAN, as a closed shell. That state's bonds, charges and core levels are used to choose at most three atoms, within 5.5 Å of the defect. On that structure, r²SCAN, the screened hybrid HSE06 and the GGA PBEsol give each one's binding energy as the difference of two total energies (ΔSCF), without and with a whole core hole. Its electron leaves the cell, the valence electrons relax, and the atoms and the other core electrons are held. The hole has no spin, and there is no spin–orbit coupling. Such an energy holds a constant of the PAW file, so only its shift is given, from a reference in the same supercell. Our own code aligns each cell with the perfect one by its far atoms' core levels, and takes out the potential of a charged defect's images, as Kumagai and Oba's point charges (Phys. Rev. B 89, 195205) in the crystal's calculated static permittivity. Bader charges are from critic2, with the smooth valence density summed in the whole density's basins, so they can differ from all-electron ones. The warm-ups start from neutral atoms' density, which in a charged cell draws a harmless warning from VASP's mixer (BRMIX).", "definitions": "A positive shift is to a higher binding energy. It's that between two peaks of one sample, with one Fermi level, in the limit of few defects. A defect that moves the Fermi level also moves all the peaks together, which isn't counted. A charged defect's own potential is counted, with no screening by free carriers or by a nearby defect of the other sign. The initial-state part is from the Kohn–Sham core level in the ground state, and the screening part is the rest, which is negative where the electrons screen the hole better than at the reference. The final state is the one that an SCF with a closed shell reached, and there are no satellites, widths or intensities. Few atoms lie beside a dilute defect, so a shift doesn't show that its peak could be seen. A small v is a vacancy.", "lab_check": "This method missed its lab check, whose mark was a mean miss of 25%. On 36 shifts of a host's atom with one or two known bonds changed, r²SCAN's mean miss was 0.63 eV, or 56% of the measured shifts' mean size (59% in HSE06 and 52% in PBEsol). Of the 34 that were measured at 0.3 eV or more, it gave 33 the right sign and 1 almost no shift, but it gave the smaller shift of Si–H in silicon the wrong sign. All are lines of O, C, Si, Ge or As, so no metal's line was checked, and none was measured at a lone defect in a bulk crystal. They are of the same bond at a surface, at an interface or in a film, where its strain, screening and charge differ. Our shift was too large in 13 of the 14 where our defect was charged (mostly O–H), and too small in 15 of the 22 where it was neutral. On 6 shifts between two forms of a guest, mostly in heavily doped or implanted samples, r²SCAN's mean miss was 2.55 eV (89%), with every sign right. Most of that miss is from two shifts in SiO₂ between forms of opposite charge, which it made about 2.5 times too large.", "known_error": "In our tests in r²SCAN, a cell about twice as large moved 35 shifts at 16 charged defects by a mean 0.02 eV (1.5% of their mean size) and at most 0.08, and 12 shifts at 6 neutral ones by a mean 0.04 eV (6%) and at most 0.15, at a deep defect in silicon. A cutoff of 600 eV with harder PAW files for the light elements moved 20 shifts by a mean 0.01 eV (0.7%). Like atoms' core levels in the perfect cells differ by up to 0.04 eV, and mostly by under 0.01, so a shift of under 0.1 eV means little. Searching 61 defects again, with three times the random moves, found a lower state at 7 of their 183 stable charges (4%).", "notes": ["Al's own line isn't given, as this defect is the reference for Al's other forms in this crystal.", "In our test on one pair of gas molecules, the frozen core of this PAW file for Mg made the Mg 2p shift 13% larger than all-electron ΔSCF's in PySCF."], "lines": [{"line": "O 1s", "atom": "O6", "which": "the O whose bonds the defect changes most, or one of several such, which is on or near a site of its own, 2.0 Å from the nearest part of the defect", "neighbours_in_r²SCAN": "1 Al at 1.97 Å and 5 Mg at 2.11 to 2.26 Å", "Bader_charge_in_r²SCAN_e": -1.68, "against": "the line of O in the perfect crystal", "shift_eV": {"r²SCAN": 0.76, "HSE06": 0.76, "PBEsol": 0.73}, "agreement_between_methods": "The three methods agree on the sign. They span 0.03 eV, or 4% of their mean size.", "parts_in_r²SCAN_eV": {"initial_state": 0.8, "screening": -0.04}, "alignment_and_images_included_in_r²SCAN_eV": 0.37, "reference_sites_in_r²SCAN": [{"neighbours": "6 Mg at 2.10 Å", "Bader_charge_e": -1.67}]}, {"line": "Mg 2p", "atom": "Mg18", "which": "of the Mg at and around the defect, the one with the largest initial-state shift, which is on or near a site of its own, 4.2 Å from the nearest part of the defect", "neighbours_in_r²SCAN": "6 O at 2.09 to 2.26 Å", "Bader_charge_in_r²SCAN_e": 1.67, "against": "the line of Mg in the perfect crystal", "shift_eV": {"r²SCAN": 0.49, "HSE06": 0.49, "PBEsol": 0.48}, "agreement_between_methods": "The three methods agree on the sign. They span 0.01 eV, or 2% of their mean size.", "parts_in_r²SCAN_eV": {"initial_state": 0.48, "screening": 0.01}, "alignment_and_images_included_in_r²SCAN_eV": 0.34, "reference_sites_in_r²SCAN": [{"neighbours": "6 O at 2.10 Å", "Bader_charge_e": 1.67}]}], "structure_in_r²SCAN": {"shape": "One Al lies on a 6-fold site of Mg, with 6 O at 1.97 Å.", "largest_force_eV_per_Å": 0.02, "triplet_above_the_closed_shell_at_this_structure_and_k_point_eV": 6.12, "nearest_and_most_shifted_atoms": {"columns": "atom, x, y and z (Å from the defect's middle), Bader charge (e), and initial-state shift (eV; Mg 2p and O 1s) from its own site in the perfect crystal, or for one of the defect's own atoms from its reference", "rows": ["Al1 0.000 0.000 0.000 +2.50 –", "O2 1.971 0.000 0.000 -1.68 +0.80", "O3 0.000 0.000 1.971 -1.68 +0.80", "O4 -1.971 0.000 0.000 -1.68 +0.80", "O5 0.000 -1.971 0.000 -1.68 +0.80", "O6 0.000 0.000 -1.971 -1.68 +0.80", "O7 0.000 1.971 0.000 -1.68 +0.80", "Mg8 2.109 0.000 -2.109 +1.67 +0.38", "Mg9 2.109 0.000 2.109 +1.67 +0.38", "Mg10 -2.108 0.000 2.109 +1.67 +0.38", "Mg11 -2.109 0.000 -2.108 +1.67 +0.38", "Mg12 -2.109 -2.110 0.000 +1.67 +0.38", "Mg13 2.109 2.110 0.000 +1.67 +0.38", "Mg14 0.001 -2.110 2.109 +1.67 +0.38", "Mg15 2.110 -2.110 0.000 +1.67 +0.38", "Mg16 0.000 -2.110 -2.109 +1.67 +0.38", "Mg17 4.226 0.000 -0.001 +1.67 +0.48", "Mg18 -0.001 0.000 -4.226 +1.67 +0.48"]}, "primitive_cell_Å": ["2.1019 -2.1019 0.0000", "-2.1019 0.0000 -2.1019", "2.1019 2.1019 0.0000"], "supercell_matrix": [[1, 4, 5], [-1, -2, 3], [3, -2, -1]], "nearest_image_Å": 12.6}, "run_times": ["r²SCAN relaxation in VASP, with core levels and a triplet's single point (160 atoms): 330 s on 16 vCPUs (AMD EPYC).", "r²SCAN relaxation of the perfect cell in VASP, with core levels and Bader charges (160 atoms): 262 s on 16 vCPUs (AMD EPYC).", "r²SCAN single point in VASP, and its Bader charges in critic2, 2 runs (160 atoms): 206 to 300 s each on 16 vCPUs (AMD EPYC).", "r²SCAN single points without a core hole and with each, in VASP, from a semilocal warm-up, 3 runs (160 atoms): 244 to 623 s each on 16 vCPUs (AMD EPYC).", "HSE06 single point without a core hole, in VASP, from a semilocal warm-up, 2 runs (160 atoms): 462 to 586 s each on 16 vCPUs (AMD EPYC, Intel Xeon).", "HSE06 single point with a core hole, in VASP, from a semilocal warm-up, 4 runs (160 atoms): 546 to 774 s each on 16 vCPUs (AMD EPYC).", "PBEsol single points without a core hole and with each, in VASP, from a semilocal warm-up, 3 runs (160 atoms): 115 to 190 s each on 16 vCPUs (AMD EPYC).", "PBEsol single point without a core hole, in VASP, from a semilocal warm-up (160 atoms): 59 s on 16 vCPUs (AMD EPYC)."]}